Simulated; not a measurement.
{"formula": "Ba2PtAu", "space_group": "P2_1/m", "property": "relaxed structure and formation energy", "method": {"name": "r²SCAN", "program": "our DFT code", "known_error": "On alloys and other crystals with few anions or none in our tests, it missed measured formation enthalpies by 0.05 eV per atom and volumes by 1.5% on average. Its competing phases and elements may have used any of our builds. Put on one zero, their energies agreed within 0.13 meV per atom in nine of ten, but about one magnetic run in fifty ended in another state."}, "notes": ["A learned potential took the relaxation's first steps, and DFT finished it. No distortion of lower symmetry was looked for, except any that an order of spins or orbitals brings, so the crystal may be unstable against one.", "The values with spin–orbit coupling rest on a further run, with no atom moved. All the others leave it out. In our tests on six compounds, our DFT code and VASP differed by 0.01 eV per atom on average in the coupling's effect on the formation energy.", "The hull is built from a list of measured and predicted phases of these elements, in the same method. Most of those were relaxed by a learned potential and then loosely by DFT, which in a few left the potential's cell as it was.", "In our tests the cohesive energies of 22 transition metals missed by 0.4 eV per atom on average, and a compound carries its elements' errors in proportion.", "The states at the Fermi level are averaged over about 0.1 eV.", "A label such as Ba1 counts that element's sites, in the structure's order.", "The formation energy is relative to bcc Ba, fcc Pt and fcc Au."], "structure": {"cell": {"a": 6.413, "b": 4.749, "c": 8.84, "beta": 110.57}, "sites": [["Ba", "2e", 0.221, 0.25, 0.4376], ["Ba", "2e", 0.2314, 0.25, 0.9249], ["Pt", "2e", 0.6529, 0.25, 0.2876], ["Au", "2e", 0.6584, 0.25, 0.7884]], "relaxed_in": "r²SCAN", "before_relaxation": {"source": "a calculated one from the Alexandria database", "space_group": "P2_1/m", "cell": {"a": 6.48, "b": 4.799, "c": 8.959, "beta": 110.75}, "sites": [["Ba", "2e", 0.2207, 0.25, 0.4372], ["Ba", "2e", 0.2313, 0.25, 0.9247], ["Pt", "2e", 0.6509, 0.25, 0.2876], ["Au", "2e", 0.6573, 0.25, 0.7883]]}}, "values": {"formation_energy_eV_per_atom": -0.835, "energy_above_hull_meV_per_atom": 6, "cohesive_energy_eV_per_atom": 4.13, "band_gap_eV": 0.0, "states_at_fermi_level_per_eV_per_atom": 0.55, "unenhanced_sommerfeld_coefficient_mJ_per_K2_per_mol_of_atoms": 1.31, "density_g_per_cm3": 8.78, "volume_Å3_per_atom": 31.51, "magnetic_order": "none", "formation_energy_with_spin_orbit_eV_per_atom": -0.794, "band_gap_with_spin_orbit_eV": 0.0, "states_at_fermi_level_with_spin_orbit_per_eV_per_atom": 0.58, "dimensions_of_bonding": 3, "is_polar": false, "nearest_neighbours_Å": {"Pt–Au": 3.02, "Ba–Pt": 3.27}, "neighbours": {"Ba1": "4 Pt (2 at 3.29, 1 at 3.41 and 1 at 3.47 Å), 3 Au (2 at 3.36 and 1 at 3.37 Å) and 7 Ba at 4.11 to 4.28 Å", "Ba2": "3 Pt (2 at 3.27 and 1 at 3.39 Å), 4 Au (3 at 3.36 and 1 at 3.44 Å) and 7 Ba at 4.01 to 4.36 Å", "Pt": "2 Au at 3.02 Å and 7 Ba at 3.27 to 3.47 Å", "Au": "2 Pt at 3.02 Å (104° apart) and 7 Ba (5 at 3.36, 1 at 3.37 and 1 at 3.44 Å)"}, "lowest_mixture_of_other_formulas": [{"formula": "BaAu", "space_group": "Pnma", "share_of_atoms": 0.5, "formation_energy_eV_per_atom": -0.789, "structure_is_from": "the Materials Project"}, {"formula": "BaPt", "space_group": "P6_3/mmc", "share_of_atoms": 0.5, "formation_energy_eV_per_atom": -0.893, "structure_is_from": "the Materials Project"}], "energy_above_that_mixture_meV_per_atom": 6}, "notes_on_the_results": {"notes": ["Another structure of this formula, one from the Materials Project in space group Pmc2_1, lies 3 meV per atom above the crystal, which counts as a tie, and has nearly the same volume.", "No lower state came from starting with parallel spins."]}, "run_times": {"relaxation_and_ground_state": ["The learned potential PET-MAD, first guess at the structure, which DFT may not use (8 atoms): 11 s on 4 vCPUs (AMD EPYC).", "Our DFT code, r²SCAN single point, 2 runs (8 atoms): 9 s (36 k-points, spin-polarised) and 9 s (150 k-points, light settings) on 4 vCPUs (AMD EPYC).", "Our DFT code, r²SCAN single point, 3 runs (8 atoms): from 8 s (150 k-points, spin-polarised, light settings) to 11 s (336 k-points) on 16 vCPUs (AMD EPYC), summing to 28 s.", "Our DFT code, r²SCAN relaxation (8 atoms, 160 k-points, 4 steps): 14 s on 16 vCPUs (Intel Xeon).", "Our DFT code, r²SCAN single point with band energies (8 atoms, 200 k-points, bands at 272 k-points): 15 s on 16 vCPUs (AMD EPYC).", "Our DFT code, r²SCAN single point with density of states (8 atoms, 80 k-points, 640-point k-mesh for the density of states): 13 s on 16 vCPUs (AMD EPYC).", "Our DFT code, r²SCAN+SOC single point with density of states (8 atoms, 80 k-points, 640-point k-mesh for the density of states): 37 s on 16 vCPUs (AMD EPYC).", "Together these used 30 vCPU-minutes."]}}